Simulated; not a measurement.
{"material": "amorphous SiO₂/largely crystalline HfO₂ with an oxide layer of 50% Sm and 50% Te", "family": "dipole layers between amorphous silica and largely crystalline hafnia", "design": {"dopant": "Sm", "codopant": "Te", "share": 50}, "added_cations_1e14_per_cm2": {"Sm": 3.63, "Te": 3.63}, "method": "Learned potentials made this structure. NEP89 quenched the two films, and PET-MAD relaxed them, and then, with every mass set to 25 u, melted the middle of the stack at 5000 K, held it at 3200 K for 4.5 ps, cooled it to 1400 K in 9 ps and then to 100 K, and relaxed it. r²SCAN in our DFT code at 500 eV (PAW, Γ point, dipole correction) then relaxed it for up to 12 steps, towards 0.12 eV/Å. Atoms tagged 0 stayed where the potentials put them, and those tagged 2 moved as one body. The undoped stacks' and crystalline oxides' values were calculated beforehand in our DFT code, with the same PAW files. A threshold shift is the vacuum step of a blank, which is the same stack with a layer of HfO₂, less this stack's. The learned potential is poor for open 4f shells, so it melted Y in place of Sm, and only the DFT relaxation tells the two apart. There Sm is trivalent, with its 4f electrons held in the core, so their levels are left out of the gap.", "check_against_measurements": "This method missed its check: for six elements, differences between mean shifts were 0.32 V off, where 0.25 was allowed and predicting no change gives 0.44. That supports a large change's direction, and not its size. The other quantities are unchecked. No measured shift was compared for Sm. No measured shift was compared for Te.", "limits": "There is no silicon channel, gate metal or fixed charge, and the layer was put at the interface by hand. The potentials have no explicit long-range electrostatics. PET-MAD's energies favour large dipoles more than r²SCAN's do, so it probably exaggerates differences between layers. The slab's free faces can set its gap. The melt's height is fixed by an assumed volume for each oxide, which the added thickness mostly repeats.", "note": "This is one small glass. Its step scatters from glass to glass by 0.6 to 1.2 V, depending on the layer, so only the mean of many is a prediction. A state's shares are as our DFT code divides it among the atoms, and another division would give other shares.", "caution": "Some of these results are doubtful; see the notes after them.", "zero_of_the_shifts": "The blank only adds HfO₂ to HfO₂, which should shift nothing, yet its vacuum step lies 0.26 ± 0.05 V from that of the stack with no layer, for an unknown cause. So the zero of these shifts is unsure by about that much, and those from the blank were mostly more negative than the measured ones.", "threshold_shift_of_all_cells_V": {"mean": -0.492, "standard_error": 0.078, "cells": 128, "mean_from_the_stack_with_no_layer": -0.228}, "r2SCAN": {"vacuum_step_hafnia_less_silica_eV": -1.369, "slab_gap_eV": 3.695, "highest_filled_state_shares": {"Si": 0.01, "O": 0.95, "Hf": 0.02, "Sm": 0.01, "Te": 0.01}, "lowest_empty_state_shares": {"Si": 0.01, "O": 0.45, "Hf": 0.12, "Sm": 0.06, "Te": 0.37}, "threshold_shift_V": -0.159, "largest_force_left_eV_per_angstrom": 0.115, "dopants": {"Sm": {"effective_coordination_number": 4.77, "oxygen_bond_angstrom": 2.28, "share_of_its_oxygens_on_Si": 0.26, "share_of_its_oxygens_on_Hf": 0.58}, "Te": {"effective_coordination_number": 3.27, "oxygen_bond_angstrom": 1.915, "share_of_its_oxygens_on_Si": 0.15, "share_of_its_oxygens_on_Hf": 0.62}}, "Si_O_Si_bridges": 44, "oxygens_on_one_Si": 8, "O_O_bonds": 0}, "structure_from_the_learned_potentials": {"cell_angstrom": [10.5, 10.5, 30.0], "elements": "Si O O O O O O O O O Si O Si O O Si Si Si O O O O Si O O O O O Si O O Si O O O Si Si O O O O O O O O Si O Si O O Si Si Si O Si Si Si Si O O Si O O Si O O O Si O O Si O O O Hf Hf Hf O O Hf Hf O O O O Hf O O O Hf O O Hf O O O Hf O O Hf Hf Hf O Hf O O O O Hf O Hf O O O Hf Hf O O O O Hf O Hf O Hf O O O O Hf O O O O O O O Hf O O O O Hf Hf O O Sm Sm O Te O Sm Te O O O Te O O Sm O Te O O O O", "tags": "1011111110001011000010010010010011111100010010001011111110001100110001112112111111112222111212121212212112212222211121222121221212221121112112221111111111111111111111", "positions_angstrom": [[6.279, 4.289, 11.976], [1.604, 3.578, 8.764], [9.006, 1.621, 9.789], [3.504, 2.177, 12.965], [7.306, 5.536, 12.271], [8.06, 9.717, 10.006], [7.033, 0.29, 12.265], [5.86, 4.545, 10.401], [5.484, 9.319, 10.672], [5.848, 6.997, 9.127], [1.526, 3.075, 7.231], [8.261, 9.441, 5.5], [0.46, 0.354, 13.242], [1.726, 1.472, 7.166], [9.63, 6.777, 12.056], [0.524, 6.855, 11.203], [8.939, 3.014, 6.146], [4.393, 4.19, 7.173], [9.164, 0.213, 7.623], [5.529, 4.785, 6.115], [3.873, 0.889, 10.685], [5.599, 0.946, 6.329], [9.341, 0.075, 6.006], [0.534, 8.624, 16.151], [7.541, 5.536, 7.684], [2.897, 3.779, 6.568], [5.728, 1.311, 14.335], [0.413, 10.182, 5.744], [8.28, 0.438, 8.944], [0.782, 5.434, 10.482], [4.138, 5.215, 8.406], [7.196, 8.347, 6.132], [0.512, 2.81, 10.951], [7.374, 8.151, 11.969], [0.652, 0.219, 10.02], [10.284, 1.396, 10.743], [1.348, 9.326, 9.592], [4.891, 4.432, 12.816], [1.435, 9.415, 7.984], [3.192, 10.084, 6.095], [8.231, 4.339, 5.443], [9.836, 0.939, 12.242], [5.116, 2.912, 7.869], [6.744, 0.899, 8.658], [8.284, 6.658, 9.943], [7.1, 5.345, 6.125], [7.702, 2.66, 7.17], [7.386, 6.855, 8.628], [2.883, 9.106, 10.18], [7.171, 6.848, 5.444], [1.448, 3.968, 10.324], [4.924, 5.768, 9.741], [3.336, 0.762, 12.232], [6.988, 2.907, 12.496], [4.239, 10.005, 9.9], [8.093, 6.759, 11.558], [7.006, 9.558, 11.249], [1.708, 10.411, 6.727], [7.702, 8.119, 7.662], [9.097, 1.572, 5.354], [7.018, 1.497, 13.4], [5.293, 7.727, 14.14], [4.488, 10.1, 8.324], [6.295, 1.896, 7.467], [0.512, 8.035, 10.077], [1.776, 0.352, 12.319], [5.653, 8.899, 6.15], [4.717, 10.113, 6.715], [10.487, 3.394, 6.657], [2.815, 3.947, 11.189], [3.387, 3.79, 12.714], [4.048, 6.455, 10.875], [4.653, 6.012, 24.645], [1.009, 6.136, 20.813], [7.459, 7.808, 20.397], [6.092, 9.516, 23.119], [10.445, 2.745, 19.339], [0.827, 1.241, 14.558], [4.416, 8.213, 16.547], [10.078, 9.398, 19.078], [2.396, 7.795, 20.484], [2.66, 2.494, 16.42], [6.302, 2.54, 20.89], [6.785, 5.957, 20.948], [2.211, 6.014, 24.594], [0.841, 2.515, 23.113], [9.904, 9.514, 24.645], [4.977, 0.765, 22.827], [9.436, 4.596, 19.862], [7.62, 4.174, 20.516], [6.627, 9.61, 15.966], [10.226, 7.765, 22.831], [7.806, 0.58, 16.31], [4.978, 7.763, 22.832], [9.12, 7.44, 19.329], [10.227, 4.265, 22.829], [2.357, 8.054, 16.988], [2.211, 2.515, 24.587], [6.183, 8.034, 18.972], [8.758, 4.263, 24.222], [6.095, 2.514, 23.124], [7.485, 0.746, 20.564], [9.904, 6.014, 24.645], [0.056, 6.004, 18.736], [0.984, 9.479, 20.912], [4.977, 4.263, 22.831], [2.253, 0.762, 22.632], [6.361, 0.482, 18.944], [0.842, 6.015, 23.119], [2.211, 9.518, 24.592], [3.505, 4.262, 24.22], [7.462, 2.517, 24.601], [7.505, 4.26, 22.638], [7.005, 4.134, 18.56], [2.254, 0.598, 20.502], [2.56, 4.55, 20.493], [7.505, 0.77, 22.638], [1.351, 2.524, 20.937], [7.504, 7.764, 22.637], [4.652, 9.513, 24.643], [3.505, 0.762, 24.217], [1.003, 7.927, 18.728], [6.092, 6.013, 23.121], [9.113, 10.251, 17.596], [3.506, 7.763, 24.221], [7.462, 9.518, 24.592], [4.814, 5.504, 16.023], [2.255, 4.266, 22.633], [0.728, 0.776, 19.078], [8.756, 7.764, 24.221], [9.906, 2.513, 24.642], [10.226, 0.764, 22.827], [9.312, 5.424, 17.267], [6.25, 9.521, 21.065], [4.653, 2.512, 24.646], [8.838, 2.224, 20.411], [3.901, 3.722, 19.424], [4.912, 9.532, 19.43], [7.462, 6.015, 24.594], [8.722, 9.669, 20.486], [3.566, 9.49, 20.978], [2.254, 7.764, 22.637], [0.842, 9.514, 23.117], [8.758, 0.764, 24.222], [8.264, 1.304, 14.466], [1.244, 4.259, 18.874], [4.748, 10.045, 14.999], [5.257, 2.392, 18.609], [4.003, 9.956, 12.933], [0.609, 7.72, 14.434], [2.498, 7.772, 14.71], [2.845, 4.639, 15.954], [5.788, 7.121, 15.875], [1.739, 6.155, 17.022], [2.796, 10.244, 16.238], [1.558, 7.277, 12.378], [1.454, 1.064, 16.386], [9.42, 2.701, 17.497], [3.722, 0.814, 19.149], [3.728, 7.716, 12.522], [3.335, 8.436, 18.738], [8.065, 3.95, 16.939], [2.525, 4.498, 13.863], [3.579, 6.232, 20.597], [6.804, 2.191, 16.924], [0.011, 9.332, 13.59]]}, "structure_after_r2SCAN": {"cell_angstrom": [10.5, 10.5, 30.0], "elements": "Si O O O O O O O O O Si O Si O O Si Si Si O O O O Si O O O O O Si O O Si O O O Si Si O O O O O O O O Si O Si O O Si Si Si O Si Si Si Si O O Si O O Si O O O Si O O Si O O O Hf Hf Hf O O Hf Hf O O O O Hf O O O Hf O O Hf O O O Hf O O Hf Hf Hf O Hf O O O O Hf O Hf O O O Hf Hf O O O O Hf O Hf O Hf O O O O Hf O O O O O O O Hf O O O O Hf Hf O O Sm Sm O Te O Sm Te O O O Te O O Sm O Te O O O O", "tags": "1011111110001011000010010010010011111100010010001011111110001100110001112112111111112222111212121212212112212222211121222121221212221121112112221111111111111111111111", "positions_angstrom": [[6.365, 4.291, 11.886], [1.604, 3.578, 8.764], [8.99, 1.669, 9.731], [3.593, 2.26, 12.992], [7.391, 5.523, 12.219], [8.097, 9.724, 10.008], [7.08, 0.269, 12.276], [5.912, 4.556, 10.331], [5.513, 9.338, 10.67], [5.848, 6.997, 9.127], [1.526, 3.075, 7.231], [8.261, 9.441, 5.5], [0.513, 0.522, 13.136], [1.726, 1.472, 7.166], [9.688, 6.786, 12.034], [0.594, 6.94, 11.214], [8.939, 3.014, 6.146], [4.393, 4.19, 7.173], [9.164, 0.213, 7.623], [5.529, 4.785, 6.115], [3.982, 0.99, 10.64], [5.599, 0.946, 6.329], [9.341, 0.075, 6.006], [0.52, 9.042, 16.011], [7.541, 5.536, 7.684], [2.897, 3.779, 6.568], [5.92, 1.464, 14.345], [0.413, 10.182, 5.744], [8.28, 0.438, 8.944], [0.924, 5.559, 10.439], [4.138, 5.215, 8.406], [7.196, 8.347, 6.132], [0.444, 2.967, 10.912], [7.4, 8.135, 11.942], [0.697, 0.365, 9.935], [10.294, 1.521, 10.659], [1.366, 9.428, 9.596], [5.004, 4.45, 12.754], [1.435, 9.415, 7.984], [3.192, 10.084, 6.095], [8.231, 4.339, 5.443], [9.857, 1.054, 12.151], [5.116, 2.912, 7.869], [6.744, 0.899, 8.658], [8.321, 6.67, 9.914], [7.1, 5.345, 6.125], [7.702, 2.66, 7.17], [7.386, 6.855, 8.628], [2.896, 9.214, 10.199], [7.171, 6.848, 5.444], [1.485, 4.044, 10.307], [4.934, 5.762, 9.72], [3.398, 0.888, 12.171], [7.086, 2.897, 12.335], [4.279, 10.063, 9.903], [8.159, 6.763, 11.527], [7.041, 9.552, 11.24], [1.708, 10.411, 6.727], [7.702, 8.119, 7.662], [9.097, 1.572, 5.354], [7.153, 1.555, 13.311], [5.407, 7.852, 14.24], [4.488, 10.1, 8.324], [6.295, 1.896, 7.467], [0.521, 8.166, 10.14], [1.824, 0.545, 12.201], [5.653, 8.899, 6.15], [4.717, 10.113, 6.715], [10.487, 3.394, 6.657], [2.844, 3.925, 11.178], [3.473, 3.875, 12.693], [4.036, 6.415, 10.848], [4.618, 6.606, 24.523], [0.982, 6.715, 20.704], [7.424, 8.401, 20.28], [6.056, 10.11, 22.996], [10.428, 3.311, 19.228], [0.929, 1.436, 14.417], [4.357, 8.36, 16.537], [10.054, 9.957, 19.018], [2.375, 8.366, 20.39], [2.549, 2.805, 16.352], [6.26, 3.129, 20.754], [6.769, 6.539, 20.808], [2.176, 6.608, 24.471], [0.806, 3.109, 22.991], [9.868, 10.108, 24.522], [4.942, 1.359, 22.705], [9.416, 5.161, 19.767], [7.584, 4.752, 20.372], [6.609, 9.873, 16.069], [10.19, 8.359, 22.708], [7.741, 0.919, 16.209], [4.943, 8.358, 22.709], [9.086, 8.031, 19.221], [10.192, 4.859, 22.707], [2.329, 8.52, 16.956], [2.176, 3.109, 24.464], [6.142, 8.614, 18.872], [8.722, 4.857, 24.1], [6.059, 3.108, 23.001], [7.427, 1.349, 20.432], [9.868, 6.608, 24.522], [0.004, 6.569, 18.626], [0.944, 10.069, 20.799], [4.942, 4.857, 22.708], [2.218, 1.356, 22.509], [6.343, 1.049, 18.782], [0.807, 6.609, 22.996], [2.176, 10.112, 24.469], [3.47, 4.856, 24.097], [7.427, 3.111, 24.478], [7.47, 4.854, 22.516], [7.065, 4.663, 18.379], [2.232, 1.176, 20.389], [2.52, 5.126, 20.374], [7.47, 1.364, 22.516], [1.334, 3.105, 20.821], [7.469, 8.358, 22.515], [4.617, 10.108, 24.52], [3.47, 1.357, 24.094], [0.979, 8.494, 18.638], [6.056, 6.607, 22.998], [9.126, 10.777, 17.489], [3.471, 8.357, 24.098], [7.426, 10.112, 24.469], [4.892, 5.682, 16.141], [2.22, 4.86, 22.51], [0.726, 1.347, 18.951], [8.721, 8.358, 24.098], [9.87, 3.107, 24.52], [10.19, 1.358, 22.704], [9.273, 5.981, 17.167], [6.207, 10.126, 20.946], [4.617, 3.106, 24.523], [8.796, 2.794, 20.262], [3.834, 4.341, 19.235], [4.877, 10.126, 19.338], [7.427, 6.609, 24.471], [8.669, 10.266, 20.372], [3.534, 10.079, 20.896], [2.219, 8.358, 22.514], [0.807, 10.108, 22.995], [8.722, 1.358, 24.099], [8.415, 1.404, 14.36], [1.211, 4.824, 18.768], [4.726, 10.233, 14.977], [5.212, 2.998, 18.326], [4.041, 10.071, 12.86], [0.619, 7.96, 14.427], [2.501, 8.046, 14.704], [2.783, 5.017, 15.981], [5.82, 7.336, 16.013], [1.636, 6.648, 16.991], [2.77, 10.598, 16.264], [1.594, 7.36, 12.412], [1.367, 1.37, 16.285], [9.536, 3.299, 17.361], [3.699, 1.391, 19.05], [3.823, 7.746, 12.537], [3.308, 9.031, 18.666], [8.129, 4.439, 16.762], [2.667, 4.711, 13.797], [3.548, 6.804, 20.496], [6.96, 2.698, 16.731], [0.095, 9.485, 13.433]]}, "notes_on_the_results": {"known_limit": "Where our DFT code holds a lanthanide's 4f shell in the core, it uses pslibrary's PAW files with an added f projector. That projector was set by agreement with VASP, so a repeat in VASP isn't wholly independent. "}, "run_times": ["melt and quench of 2 cells with the learned potential PET-MAD, 64 runs (166 atoms): 2,149 to 7,914 s each on 4 vCPUs (AMD EPYC, Intel Xeon).", "r²SCAN relaxation in our DFT code, 128 runs (166 atoms): 129 to 959 s each on 16 vCPUs (AMD EPYC, Intel Xeon).", "HSE06 single point in our DFT code, 4 runs (166 atoms): 522 to 1,186 s each on 16 vCPUs (AMD EPYC, Intel Xeon)."]}